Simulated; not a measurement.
{"formula": "C15H17N3O2", "space_group": "P2_1", "property": "refractive index and optical absorption", "method": {"name": "r²SCAN+rVV10 by independent particles, moved to HSE06's gap, without excitons, local fields, phonons or spin–orbit coupling", "program": "dft", "known_error": "In our tests on three crystals of molecules or rare-gas atoms the refractive index was 6 to 9% too high, partly because their relaxed cells are denser than the measured ones."}, "notes": ["Local fields, which are strong in a molecule or a molecular ion, would lower the index most along its bonds, and can halve the birefringence, though they hardly changed a carbonate's.", "The onsets rest on HSE06's gap, which is too narrow in such crystals, and leave out excitons, which lower a real edge and so take back much of that error, or reverse it. In our two tests, that gap lay 0.3 and 0.4 eV above the measured edge of absorption.", "Coordinates of k are in the reciprocal axes of the conventional cell.", "The remaining notes are on the crystal's structure and ground state.", "In a crystal of molecules, the gap in r²SCAN+rVV10 was typically 35 to 45% narrower than by G₀W₀ in our tests."], "structure": {"cell": {"a": 6.821, "b": 10.119, "c": 9.127, "beta": 94.59}, "sites": [["C", "2a", 0.009, 0, 0.2012], ["C", "2a", 0.0156, 0.921, 0.3261], ["C", "2a", 0.0531, 0.4688, 0.5445], ["C", "2a", 0.0694, 0.6273, 0.7969], ["C", "2a", 0.0845, 0.7118, 0.9341], ["C", "2a", 0.1265, 0.5966, 0.5403], ["C", "2a", 0.1354, 0.6748, 0.6662], ["C", "2a", 0.1318, 0.1452, 0.8794], ["C", "2a", 0.2531, 0.308, 0.0667], ["C", "2a", 0.3854, 0.3649, 0.9582], ["C", "2a", 0.3811, 0.2382, 0.1885], ["C", "2a", 0.3807, 0.0845, 0.7073], ["C", "2a", 0.396, 0.1514, 0.5594], ["C", "2a", 0.4942, 0.3443, 0.7145], ["C", "2a", 0.4927, 0.2826, 0.5851], ["H", "2a", 0.0493, 0.4077, 0.4467], ["H", "2a", 0.0652, 0.9633, 0.101], ["H", "2a", 0.0745, 0.8217, 0.3221], ["H", "2a", 0.1332, 0.8114, 0.9071], ["H", "2a", 0.1756, 0.6348, 0.4385], ["H", "2a", 0.193, 0.6685, 0.0148], ["H", "2a", 0.1926, 0.7747, 0.6632], ["H", "2a", 0.18, 0.3932, 0.112], ["H", "2a", 0.2486, 0.1619, 0.5036], ["H", "2a", 0.2918, 0.207, 0.2757], ["H", "2a", 0.2832, -0.0006, 0.6997], ["H", "2a", 0.4539, 0.1521, 0.1456], ["H", "2a", 0.4331, 0.83, 0.5014], ["H", "2a", 0.4337, 0.9374, 0.2596], ["H", "2a", 0.4919, 0.3077, 0.2341], ["H", "2a", 0.474, 0.5543, 0.2445], ["H", "2a", 0.4808, 0.0894, 0.4893], ["O", "2a", 0.0241, 0.0522, 0.8373], ["O", "2a", 0.4768, 0.4679, 0.9821], ["N", "2a", 0.0987, 0.2248, 0.9948], ["N", "2a", 0.2953, 0.1755, 0.8076], ["N", "2a", 0.3982, 0.2942, 0.832]], "relaxed_in": "r²SCAN+rVV10", "starting_structure": "a measured one from the Crystallography Open Database"}, "values": {"refractive_index_at_long_wavelengths": 1.74, "electronic_permittivity": 3.04, "refractive_index_at_589_nm": 1.78, "refractive_index_at_589_nm_by_polarisation": {"at 17° from a": 1.63, "along b": 1.8, "at 13° from c": 1.91}, "birefringence_at_long_wavelengths": 0.241, "birefringence_at_589_nm": 0.278, "abbe_number": 26, "onset_of_direct_absorption_at_1_per_μm_eV": 4.34, "onset_above_band_gap_eV": 0.04, "onset_of_direct_absorption_at_10_per_μm_eV": 4.45, "direct_absorption_at_589_nm_per_μm": 0, "efficiency_of_an_ideal_solar_cell_0.5_μm_thick_by_direct_absorption_percent": 0.0}, "ground_state": {"method": "r²SCAN+rVV10", "program": "dft", "energy_above_hull_meV_per_atom": 201, "magnetic_order": "none"}, "notes_on_the_results": {"notes": ["Every transition is moved up by 0.92 eV, which makes the least direct gap 4.30 eV, as in HSE06. That is also its band gap, to within 0.02 eV.", "The transition across r²SCAN+rVV10's least direct gap, at the zone-boundary point k = (0.5, 0, −0.5), is weak: its Kane energy 2|p|²/m is 0.13 eV, as a mean over polarisations. The first transition at that point whose mean Kane energy is 1 eV or more lies 1.48 eV higher.", "Some polarisation reaches 1 per μm at 4.30 eV, and at 4.87 eV all of them do, a spread of 0.57 eV. The first polarisation lies along b and the last at 5° from a, 90° apart.", "Up to 11 eV, the mean ε₂, smoothed by 0.1 eV, has 5 peaks, of which the lowest in energy and the most prominent are 2.2 at 4.6 eV, 1.4 at 5.0 eV, 5.9 at 6.2 eV and 1.4 at 7.9 eV.", "The remaining notes are on the crystal's structure and ground state.", "Its volume ends 6% smaller than in the measured structure from which it began. The calculation leaves out thermal and zero-point expansion."]}, "run_times": {"this_property": ["HSE06 single point with band energies (74 atoms, 12 k-points, bands at 7 k-points): 45 s on 16 vCPUs (AMD EPYC).", "r²SCAN+rVV10 single point with independent-particle optics (74 atoms, 36 k-points, 267 bands, k·p interpolation between the k-points): 2.7 min on 16 vCPUs (Intel Xeon).", "r²SCAN+rVV10 single point with independent-particle optics (74 atoms, 36 k-points, 1 k-point for the optics, 99 empty bands): 70 s on 16 vCPUs (Intel Xeon).", "Together these used 74 vCPU-minutes."]}}